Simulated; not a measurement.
{"formula": "(H3O)2KAlF6", "space_group": "Pa-3", "property": "phonon spectrum", "method": {"name": "harmonic phonons by finite displacements in r²SCAN", "program": "The DFT code for the forces and phonopy 4.13 for the interpolation, with our own scripts for the force constants and sums", "known_error": "In our tests of r²SCAN on insulators without moments, the highest optical frequency at Γ, without any longitudinal shift, was typically 1.3% from the measured one (91 crystals) and the entropy at 298 K 1.2% (62), with nine in ten within about 6 and 4%, but one soft polar mode was 30% too low."}, "notes": ["The force constants are from frozen waves at 4 distinct wavevectors, on a superlattice that is at least 17 Å across.", "The LO–TO splitting is from Born charges and ε∞ found by perturbation theory with r²SCAN.", "The sums over the modes are given whether or not the crystal survives to each temperature, and leave out anharmonicity and thermal expansion.", "An instability between the calculated wavevectors could be missed, as could a weak one to a uniform strain.", "The Debye temperature is that of a Debye spectrum with the same mean frequency, and can lie far from the usual one, which rests on the sound waves.", "The dispersion's lines are in the reciprocal axes of the conventional cell, and run from Γ up to the wave that doubles the primitive cell. A point with * is interpolated, which is least sure for the lowest branches, and can make a real mode imaginary. At ζ = 0 the longitudinal modes have their shift for that direction. Only the lowest and the highest modes are listed, and … stands for the rest.", "The remaining notes are on the crystal's structure and ground state.", "The gap in r²SCAN is typically 20 to 30% too narrow, by our tests."], "values": {"has_imaginary_modes": false, "highest_frequency_cm-1": 2863, "optical_frequencies_at_gamma_cm-1": [56, 69, 69, 69, 75, 75, 75, 81, 81, 82, 82, 102, 102, 102, 102, 102, 102, 113, 122, 122, 122, 122, 128, 128, 128, 128, 128, 132, 132, 132, 148, 148, 148, 168, 168, 168, 174, 175, 175, 175, 180, 180, 180, 190, 190, 193, 193, 193, 240, 240, 240, 241, 241, 261, 261, 261, 272, 272, 278, 283, 283, 283, 295, 295, 295, 297, 302, 302, 302, 330, 351, 351, 351, 364, 364, 364, 364, 364, 375, 386, 386, 386, 388, 388, 393, 393, 393, 407, 407, 407, 411, 411, 411, 434, 434, 434, 434, 434, 449, 449, 449, 530, 540, 540, 540, 558, 558, 558, 566, 571, 571, 571, 580, 580, 608, 608, 608, 813, 815, 815, 815, 816, 816, 816, 817, 913, 913, 915, 915, 915, 928, 928, 928, 931, 931, 931, 932, 932, 935, 935, 935, 1120, 1134, 1134, 1134, 1153, 1153, 1153, 1165, 1660, 1660, 1662, 1662, 1662, 1668, 1668, 1668, 1670, 1670, 1675, 1675, 1675, 1676, 1676, 1676, 2576, 2576, 2594, 2594, 2594, 2604, 2604, 2604, 2625, 2625, 2625, 2638, 2638, 2746, 2746, 2746, 2830, 2835, 2851, 2851, 2851, 2853, 2853, 2853], "frequencies_at_zone_boundary_cm-1": {"X": [48, 48, 48, 48, 69, 69, 73, 73, 75, 75, 84, 84, 87, 87, 89, 89, 99, 99, 106, 106, 110, 110, 118, 118, 120, 120, 132, 132, 134, 134, 136, 136, 146, 146, 150, 150, 163, 163, 171, 171, 176, 176, 176, 176, 186, 186, 191, 191, 201, 201, 205, 205, 233, 233, 242, 242, 268, 268, 270, 270, 281, 281, 283, 283, 286, 286, 293, 293, 299, 299, 312, 312, 334, 334, 352, 352, 364, 364, 370, 370, 377, 377, 380, 380, 388, 388, 395, 395, 404, 404, 404, 404, 408, 408, 412, 412, 422, 422, 426, 426, 452, 452, 459, 459, 535, 535, 539, 539, 565, 565, 566, 566, 579, 579, 585, 585, 592, 592, 623, 623, 814, 814, 815, 815, 815, 815, 817, 817, 913, 913, 915, 915, 922, 922, 926, 926, 931, 931, 933, 933, 934, 934, 939, 939, 1128, 1128, 1143, 1143, 1153, 1153, 1159, 1159, 1660, 1660, 1663, 1663, 1664, 1664, 1669, 1669, 1669, 1669, 1674, 1674, 1676, 1676, 1677, 1677, 2582, 2582, 2599, 2599, 2600, 2600, 2614, 2614, 2620, 2620, 2639, 2639, 2732, 2732, 2758, 2758, 2840, 2840, 2843, 2843, 2853, 2853, 2860, 2860], "M": [60, 60, 60, 60, 68, 68, 68, 68, 78, 78, 78, 78, 84, 84, 84, 84, 100, 100, 100, 100, 120, 120, 120, 120, 125, 125, 125, 125, 137, 137, 137, 137, 148, 148, 148, 148, 166, 166, 166, 166, 176, 176, 176, 176, 189, 189, 189, 189, 211, 211, 211, 211, 227, 227, 227, 227, 272, 272, 272, 272, 280, 280, 280, 280, 288, 288, 288, 288, 309, 309, 309, 309, 343, 343, 343, 343, 372, 372, 372, 372, 375, 375, 375, 375, 393, 393, 393, 393, 400, 400, 400, 400, 405, 405, 405, 405, 430, 430, 430, 430, 451, 451, 451, 451, 538, 538, 538, 538, 564, 564, 564, 564, 578, 578, 578, 578, 615, 615, 615, 615, 814, 814, 814, 814, 816, 816, 816, 816, 915, 915, 915, 915, 924, 924, 924, 924, 928, 928, 928, 928, 938, 938, 938, 938, 1137, 1137, 1137, 1137, 1154, 1154, 1154, 1154, 1662, 1662, 1662, 1662, 1667, 1667, 1667, 1667, 1671, 1671, 1671, 1671, 1678, 1678, 1678, 1678, 2593, 2593, 2593, 2593, 2611, 2611, 2611, 2611, 2630, 2630, 2630, 2630, 2732, 2732, 2732, 2732, 2841, 2841, 2841, 2841, 2861, 2861, 2861, 2861], "R": [71, 71, 71, 71, 72, 72, 72, 72, 74, 74, 74, 74, 77, 77, 77, 77, 92, 92, 92, 92, 129, 129, 129, 129, 130, 130, 130, 130, 132, 132, 132, 132, 154, 154, 154, 154, 159, 159, 159, 159, 179, 179, 179, 179, 192, 192, 192, 192, 201, 201, 201, 201, 242, 242, 242, 242, 258, 258, 258, 258, 281, 281, 281, 281, 289, 289, 289, 289, 307, 307, 307, 307, 340, 340, 340, 340, 366, 366, 366, 366, 378, 378, 378, 378, 391, 391, 391, 391, 400, 400, 400, 400, 422, 422, 422, 422, 432, 432, 432, 432, 438, 438, 438, 438, 538, 538, 538, 538, 563, 563, 563, 563, 566, 566, 566, 566, 626, 626, 626, 626, 814, 814, 814, 814, 815, 815, 815, 815, 917, 917, 917, 917, 924, 924, 924, 924, 926, 926, 926, 926, 938, 938, 938, 938, 1144, 1144, 1144, 1144, 1147, 1147, 1147, 1147, 1662, 1662, 1662, 1662, 1668, 1668, 1668, 1668, 1672, 1672, 1672, 1672, 1676, 1676, 1676, 1676, 2592, 2592, 2592, 2592, 2610, 2610, 2610, 2610, 2645, 2645, 2645, 2645, 2716, 2716, 2716, 2716, 2842, 2842, 2842, 2842, 2862, 2862, 2862, 2862]}, "dispersion_cm-1": {"(ζ, 0, 0)": {"ζ = 0": [0, 0, 0, 56, 69, 69, 70, 75, 75, 75, 81, 81, 82, 82, 102, 102, 102, 102, 102, 102, 113, 122, 122, 122, 122, 128, 128, 128, 128, 128, 132, 132, "…", 2830, 2835, 2851, 2851, 2852, 2853, 2853, 2853], "ζ = 1/4*": [25, 25, 47, 58, 64, 69, 71, 72, 73, 78, 79, 79, 84, 86, 93, 96, "…", 2849, 2852, 2853, 2856, 2859], "ζ = 1/2": [48, 48, 48, 48, 69, 69, 73, 73, 75, 75, 84, 84, 87, 87, 89, 89, 99, 99, 106, 106, 110, 110, 118, 118, 120, 120, 132, 132, 134, 134, "…", 2758, 2758, 2840, 2840, 2843, 2843, 2853, 2853, 2860, 2860]}, "(ζ, ζ, 0)": {"ζ = 0": [0, 0, 0, 56, 69, 69, 70, 75, 75, 75, 81, 81, 82, 82, 102, 102, 102, 102, 102, 102, 113, 122, 122, 122, 122, 128, 128, 128, 128, 128, 132, 132, "…", 2830, 2835, 2851, 2851, 2852, 2853, 2853, 2853], "ζ = 1/4*": [35, 39, 61, 61, 64, 67, 70, 73, 74, 74, 81, 81, 84, 85, 90, 90, "…", 2845, 2855, 2856, 2859, 2860], "ζ = 1/2": [60, 60, 60, 60, 68, 68, 68, 68, 78, 78, 78, 78, 84, 84, 84, 84, 100, 100, 100, 100, 120, 120, 120, 120, 125, 125, 125, 125, 137, 137, 137, 137, 148, 148, 148, 148, 166, 166, 166, 166, 176, 176, 176, 176, 189, 189, 189, 189, 211, 211, 211, 211, 227, 227, 227, 227, 272, 272, 272, 272, "…", 2611, 2611, 2611, 2611, 2630, 2630, 2630, 2630, 2732, 2732, 2732, 2732, 2841, 2841, 2841, 2841, 2861, 2861, 2861, 2861]}, "(ζ, ζ, ζ)": {"ζ = 0": [0, 0, 0, 56, 69, 69, 70, 75, 75, 75, 81, 81, 82, 82, 102, 102, 102, 102, 102, 102, 113, 122, 122, 122, 122, 128, 128, 128, 128, 128, 132, 132, "…", 2830, 2835, 2851, 2851, 2852, 2853, 2853, 2853], "ζ = 1/4*": [45, 45, 63, 66, 66, 67, 72, 72, 75, 78, 78, 81, 84, 84, 85, 91, 91, 100, 100, 102, 109, 118, 118, "…", 2839, 2844, 2844, 2857, 2860, 2860, 2861], "ζ = 1/2": [71, 71, 71, 71, 72, 72, 72, 72, 74, 74, 74, 74, 77, 77, 77, 77, 92, 92, 92, 92, 129, 129, 129, 129, 130, 130, 130, 130, 132, 132, 132, 132, 154, 154, 154, 154, 159, 159, 159, 159, 179, 179, 179, 179, 192, 192, 192, 192, 201, 201, 201, 201, 242, 242, 242, 242, 258, 258, 258, 258, "…", 2610, 2610, 2610, 2610, 2645, 2645, 2645, 2645, 2716, 2716, 2716, 2716, 2842, 2842, 2842, 2842, 2862, 2862, 2862, 2862]}}, "density_of_states": {"bin_width_cm-1": 200, "percent_of_modes": [26, 21, 14, 2, 12, 4, 0, 0, 8, 0, 0, 0, 2, 6, 4]}, "mean_frequency_cm-1": 814, "mean_frequency_by_element_cm-1": {"K": 130, "Al": 449, "O": 481, "H": 1614, "F": 300}, "debye_temperature_of_the_mean_frequency_K": 1561, "widest_gap_cm-1": 898, "branch_groups": [{"branches": 56, "range_cm-1": [0, 242], "kinetic_energy_percent": {"F": 50, "O": 22, "K": 21}}, {"branches": 20, "range_cm-1": [258, 352], "kinetic_energy_percent": {"F": 67, "O": 19}}, {"branches": 28, "range_cm-1": [364, 469], "kinetic_energy_percent": {"F": 79, "O": 15}}, {"branches": 4, "range_cm-1": [530, 540], "kinetic_energy_percent": {"F": 92}}, {"branches": 12, "range_cm-1": [558, 639], "kinetic_energy_percent": {"Al": 59, "F": 36}}, {"branches": 8, "range_cm-1": [813, 817], "kinetic_energy_percent": {"H": 98}}, {"branches": 16, "range_cm-1": [912, 946], "kinetic_energy_percent": {"H": 97}}, {"branches": 8, "range_cm-1": [1120, 1165], "kinetic_energy_percent": {"H": 92}}, {"branches": 16, "range_cm-1": [1659, 1678], "kinetic_energy_percent": {"H": 97}}, {"branches": 12, "range_cm-1": [2576, 2645], "kinetic_energy_percent": {"H": 89, "O": 11}}, {"branches": 4, "range_cm-1": [2716, 2778], "kinetic_energy_percent": {"H": 90}}, {"branches": 8, "range_cm-1": [2830, 2863], "kinetic_energy_percent": {"H": 99}}], "zero_point_energy_meV_per_atom": 151.4, "vibrational_free_energy_meV_per_atom": {"50 K": 151, "100 K": 150, "200 K": 142, "298 K": 128, "600 K": 60, "1000 K": -74}, "vibrational_entropy_J_per_K_mol_atoms": {"50 K": 1.4, "100 K": 4.5, "200 K": 10.6, "298 K": 15.6, "600 K": 27.0, "1000 K": 37.1}, "isochoric_heat_capacity_J_per_K_mol_atoms": {"50 K": 2.8, "100 K": 6.4, "200 K": 11.2, "298 K": 14.0, "600 K": 18.4, "1000 K": 21.2}, "isochoric_specific_heat_at_298_K_J_per_g_K": 1.03, "mean_on_site_force_constant_N_per_m": {"K": 45, "Al": 397, "O": 649, "H": 194, "F": 134}, "rms_displacement_along_one_axis_at_298_K_Å": {"K": 0.131, "Al": 0.102, "O": 0.14, "H": 0.169, "F": 0.138}, "rms_displacement_along_one_axis_at_0_K_Å": {"K": 0.061, "Al": 0.049, "O": 0.073, "H": 0.127, "F": 0.069}}, "structure": {"cell": {"a": 8.602}, "sites": [["K", "4a", 0, 0, 0], ["Al", "4b", 0.5, 0.5, 0.5], ["O", "8c", 0.1934, 0.1934, 0.1934], ["H", "24d", 0.1375, 0.2017, 0.6993], ["F", "24d", 0.0491, 0.0606, 0.6959]], "relaxed_in": "r²SCAN", "starting_structure": "a measured one from the Crystallography Open Database"}, "ground_state": {"method": "r²SCAN", "program": "dft", "energy_above_hull_meV_per_atom": 0, "magnetic_order": "none"}, "notes_on_the_results": {"notes": ["The optical frequencies at Γ are without the shift of the longitudinal modes, which takes none above the highest.", "The zone's boundary is listed only where a wave doubles the cell. The softest mode there has 51% of its kinetic energy on F, 19% on K, 15% on O and 12% on Al, and moves the atoms mostly across the wavevector."]}, "run_times": {"this_property": ["r²SCAN single point (64 atoms, 16 k-points): 20 s on 4 vCPUs (AMD EPYC).", "r²SCAN single point, 75 runs: from 11 s (64 atoms, 16 k-points) to 29 s (128 atoms, 2×2×2 k-mesh) on 16 vCPUs (AMD EPYC), summing to 26 min.", "r²SCAN DFPT permittivity and Born charges with their ground state (64 atoms, 3×3×3 k-mesh, further k-points of its own for the field's response): 25 s on 16 vCPUs (AMD EPYC).", "phonopy, phonon spectrum and thermal properties from given force constants (64 atoms): 9 s on 4 vCPUs (AMD EPYC).", "phonopy, phonon density of states from given force constants (64 atoms): 3 s on 4 vCPUs (AMD EPYC).", "phonopy, phonon dispersion from given force constants (64 atoms): 3 s on 4 vCPUs (AMD EPYC).", "Together these used 7.1 vCPU-hours."]}}